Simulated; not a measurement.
{"capacitor": "A film of wurtzite Zn₀.₆₇Mg₀.₃₃O (0001), 8 cation planes thick, at the polar bulk's lattice, between N-ended ZrN(111) electrodes", "model": "It's a periodic stack at 0 K, which starts as one domain with abrupt, coherent interfaces, though the search may move their outermost anions. One slab of the electrode joins the film's top to the next image's bottom, which shorts the capacitor. The cell's area is 27.2 Å², each plane has 3 of the film's cations, and the electrodes are strained onto it. The alloy is one ordered arrangement, with the same composition in every layer, and its rarer cations in zigzag chains of neighbours across the film, so its gap can differ from a random alloy's. Unless a change is named, the film starts stoichiometric, in whole bilayers. Polarisation is counted from the flat, layered form's, so it points to the metal-polar face.", "method": "Plane-wave PAW DFT in VASP 6.6.1 at 520 eV, with 6 irreducible k-points, Gaussian smearing of 0.15 eV and no spin. For each face the learned potential PET-MAD proposed structures, from a basin-hopping search of the registry and the outermost atoms' places, at one orientation of the electrode. Where it found several low ones, they were ranked by three DFT steps each, in a film of 6 cation planes whose middle was held as in the bulk. The whole stack's atoms and its third cell vector were then relaxed in r²SCAN+rVV10, with PET-MAD proposing the steps. Every other method is a single point on that structure. A barrier is the distance from the Fermi level to the film's band edge, extrapolated to its outermost cations along the straight line of the electrostatic potential at its middle's atoms, whose slope is the field. In a polar (001) fluorite that line is fitted with a tail from each face, which falls to 31% a plane, so its field is the one that the middle would have without the faces' distortions. r²SCAN+rVV10's edges are those of a crystal that repeats the film's middle, on a Γ-centred mesh and without spin–orbit coupling. Each other method's edges are those, moved by its difference from r²SCAN+rVV10 in the bulk. r²SCAN+rVV10, PBEsol, LDA and RPBE, whose gaps are too small, are each self-consistent in the whole stack. The values with HSE06's edges keep r²SCAN+rVV10's potential and Fermi level in the stack. The polarisation is the Berry phase of the crystal that repeats the middle, and the displacement field adds the electrons' response to the film's field, by PBEsol's optical permittivity. A layer's offset is null where it lacks a fifth or more of the bulk's anions. A contact is a pair within 1.2 times the sum of its covalent radii, and isn't a bond where anions lie between two metals.", "known_errors": "These ideal interfaces miss our marks against measured ones, which are rough, oxidised and full of defects. Our 52 barriers with HSE06's edges are a mean of 0.6 eV (28%) off, counting three that we couldn't calculate as wholly wrong, and their changes between electrodes 0.47 eV (94%), with 71% of signs right. In GaN the Fermi level always came out too near the valence band, by up to 1.2 eV. In our own tests, HSE06 in the whole stack differed from its edges alone by a mean of 0.15 eV, and by up to 0.7 (25%). An electrode twice as thick moved two stacks' barriers by up to 0.07 eV (3%), and Quantum ESPRESSO matched VASP's PBEsol barriers to a mean of 0.01 eV (under 1%). The barriers' changes on switching also miss our mark. Eight are a mean of 0.7 eV (130%) from measured ones, which is worse than guessing no change. SrRuO₃'s screening length on BaTiO₃ is 2.1 and 3.4 times two measured ones. An electrode twice as thick moved two stacks' changes by 0.05 eV (14 and 10%). Faces of nearly the same energy can have very different barriers, and the search can miss a lower one. Between HfO₂, Hf₀.₅Zr₀.₅O₂ and ZrO₂ on one electrode, beyond the usual shift between those films, 30% of the barriers differed by over 0.25 eV (14% of their mean), and the worst by 2.5 eV, which can reverse the change on switching. So such a difference may come from the face that was found, and not from the film or electrode.", "numerical_checks": "The relaxation took 6 DFT points, and left a largest force of 0.030 eV/Å. A single point with spin ended with no moment over 0.05 µB. A finer k-mesh moves PBEsol's barriers by up to 0.041 eV (2.5% of its gap), and the voltage across the film from -0.566 to -0.567 V (by 0%).", "doubts": ["Some of these results are doubtful; see the notes after them."], "the_film's_bulk": {"lattice": "stress-free", "atoms_in_its_cell": 12, "that_cell's_r²SCAN+rVV10_edges_A": [5.607, 5.609, 5.167], "angles_deg": [90.0, 90.0, 120.0], "gaps_eV": {"r²SCAN+rVV10": 2.15, "PBEsol": 1.62, "LDA": 1.66, "RPBE": 1.83, "HSE06": 3.45}, "the_polar_phase's_r²SCAN+rVV10_polarisation_across_the_film_uC_per_cm2": 82.8, "its_PBEsol_optical_permittivity": 4.1}, "the_electrodes": {"crystal": "rock-salt ZrN", "face": "N-ended ZrN(111)", "r²SCAN+rVV10_bulk_a_b_c_A": [4.577, 4.577, 4.577], "principal_strains_to_fit_the_film_percent": [0.1, 0.0], "atomic_planes": 11, "atoms_in_its_first_plane": {"N": 3}}, "on_switching": {"about": "The downward state is the upward one inverted. Each polarity has its own lowest interfaces, so these include any change in their bonding or registry, which a real electrode may not follow. The effective screening length is ε₀ times the barrier's change over the displacement field's, and is negative where that bonding outweighs the imperfect screening.", "either_electrode": {"electron_barrier_with_the_polarisation_pointing_away_less_towards_it_eV": {"r²SCAN+rVV10": 0.63, "PBEsol": 0.57, "LDA": 0.57, "RPBE": 0.57, "the_methods_agree_in_sign": "yes", "PBEsol_on_a_finer_k-mesh": 0.57}, "r²SCAN+rVV10_effective_screening_length_A": 0.035}}, "polarised_upwards": {"outcome": "It stays polar, with 98% of the bulk's polarisation across its middle.", "between_the_outermost_cation_planes_A": 18.05, "barriers_at_the_bottom_and_top_eV": {"HSE06's edges on r²SCAN+rVV10's line-up": {"for_electrons": [1.25, 0.62], "for_holes": [2.22, 2.85]}, "r²SCAN+rVV10": {"for_electrons": [0.86, 0.23], "for_holes": [1.31, 1.94]}, "PBEsol": {"for_electrons": [0.54, -0.03], "for_holes": [1.1, 1.66]}, "LDA": {"for_electrons": [0.56, -0.01], "for_holes": [1.11, 1.69]}, "RPBE": {"for_electrons": [0.7, 0.13], "for_holes": [1.15, 1.72]}, "PBEsol_on_a_finer_k-mesh": {"for_electrons": [0.58, 0.01], "for_holes": [1.06, 1.62]}}, "upward_field_in_the_film_MV_per_cm": {"r²SCAN+rVV10": -3.5, "PBEsol": -3.1, "LDA": -3.2, "RPBE": -3.2}, "r²SCAN+rVV10_in_the_middle": {"upward_polarisation_of_its_structure_at_no_field_uC_per_cm2": 80.9, "upward_displacement_field_uC_per_cm2": 79.6, "strain_across_the_film_percent": -0.2}, "r²SCAN+rVV10_cation_planes_from_the_bottom": {"height_A": [0.0, 2.58, 5.15, 7.73, 10.31, 12.88, 15.46, 18.05], "cations'_offset_above_their_layer's_anions_A": [0.58, 0.6, 0.59, 0.59, 0.59, 0.59, 0.59, 0.61], "that_offset_in_the_bulk_A": [0.61, 0.61, 0.61, 0.61, 0.61, 0.61, 0.61, 0.61], "states_at_the_Fermi_level_per_eV_and_cation": [0.00015, 9.4e-06, 1.6e-06, 1.3e-06, 6.2e-06, 3.5e-05, 0.00025, 0.0021], "cations'_mean_Bader_charge_e": [1.39, 1.4, 1.41, 1.41, 1.41, 1.41, 1.41, 1.4]}, "r²SCAN+rVV10_interfaces": {"bottom": {"outermost_cations_to_the_electrode's_first_plane_A": 3.12, "that_plane's_buckling_A": 0.04, "outermost_non-metals'_heights_beyond_those_cations_A": {"O": [0.58, 0.58, 0.59]}, "contacts_from_the_film_to_the_electrode": [{"pair": "O–Zr", "per_nm2": 11.0, "shortest_and_mean_A": [2.24, 2.29]}, {"pair": "Zn–Zr", "per_nm2": 7.3, "shortest_and_mean_A": [2.96, 2.96]}, {"pair": "Mg–Zr", "per_nm2": 3.7, "shortest_and_mean_A": [3.02, 3.02]}], "Bader_charge_of_the_electrode's_nearer_half_e_per_nm2": 3.62, "outermost_non-metals'_mean_Bader_charges_e": {"O": -1.4}, "search": "PET-MAD relaxed 192 structures, and DFT tried 4. In J/m² over the chosen one they had 0.00, 0.07, 0.23, 0.26 in r²SCAN+rVV10, roughly, and 0.00, 0.05, 0.19, 0.19 on PET-MAD."}, "top": {"outermost_cations_to_the_electrode's_first_plane_A": 2.04, "that_plane's_buckling_A": 0.0, "outermost_non-metals'_heights_beyond_those_cations_A": {"O": [-0.63, -0.6, -0.6]}, "contacts_from_the_film_to_the_electrode": [{"pair": "Zn–N", "per_nm2": 7.3, "shortest_and_mean_A": [2.02, 2.02]}, {"pair": "Mg–N", "per_nm2": 3.7, "shortest_and_mean_A": [2.09, 2.09]}, {"pair": "Zn–Zr", "per_nm2": 22.0, "shortest_and_mean_A": [3.48, 3.49]}, {"pair": "Mg–Zr", "per_nm2": 11.0, "shortest_and_mean_A": [3.54, 3.55]}], "Bader_charge_of_the_electrode's_nearer_half_e_per_nm2": -3.42, "outermost_non-metals'_mean_Bader_charges_e": {"O": -1.41}, "search": "Of 192 structures relaxed on PET-MAD, no other was distinct and low enough to try in DFT."}}, "r²SCAN+rVV10_structure": {"formula": "O24Mg8Zn16N18Zr15", "cell_A": [[5.607, 0.0, 0.0], [-2.804, 4.858, 0.0], [-0.048, -0.007, 35.871]], "atoms_x_y_z_A": "N -0.90 1.61 -8.11; N 1.91 3.23 -8.11; N -0.89 4.85 -8.10; Zr -2.73 4.85 -6.70; Zr 0.02 3.26 -6.69; Zr 2.82 1.58 -6.68; N 3.73 3.16 -5.69; N 0.93 1.68 -5.69; N 1.06 4.85 -5.69; Zr -0.89 1.61 -3.87; Zr 1.91 3.24 -3.87; N 2.83 1.60 -3.13; N 0.03 3.25 -3.13; N -2.76 4.85 -3.10; Zr -0.87 4.85 -2.15; O 0.73 4.86 -0.59; O -1.78 3.41 -0.58; O 1.02 1.44 -0.58; Mg 2.61 4.86 0.00; Zn 0.09 3.05 0.00; Zn 2.89 1.80 0.00; O 5.59 0.00 1.98; O 0.03 3.22 1.99; O 2.83 1.64 1.99; Mg 1.88 0.00 2.51; Zn -0.92 1.63 2.61; Zn 1.88 3.24 2.61; O 1.86 0.00 4.51; O -0.93 1.62 4.59; O 1.87 3.25 4.59; Zn -0.01 3.26 5.15; Zn 2.80 1.61 5.15; Mg 0.01 0.00 5.16; O 0.04 0.01 7.13; O 0.01 3.27 7.14; O 2.81 1.62 7.14; Zn -0.92 1.63 7.72; Zn 1.89 3.25 7.72; Mg 1.89 0.02 7.76; O -0.92 1.63 9.71; O 1.88 3.26 9.71; O 1.86 0.02 9.73; Zn 0.01 3.25 10.30; Zn 2.81 1.64 10.30; Mg 0.00 0.02 10.32; O 0.03 0.01 12.29; O 0.02 3.26 12.29; O 2.82 1.64 12.29; Zn -0.92 1.64 12.88; Mg 1.90 0.02 12.88; Zn 1.89 3.25 12.90; O 1.87 0.01 14.84; O -0.92 1.63 14.87; O 1.88 3.25 14.90; Mg 0.02 0.02 15.45; Zn -0.01 3.25 15.46; Zn 2.82 1.61 15.46; O -2.80 4.85 17.42; O 0.00 3.23 17.45; O 2.81 1.61 17.45; Mg 1.87 3.23 18.00; Zn 4.68 1.60 18.07; Zn -0.94 4.85 18.08; N 4.67 1.61 20.09; N -0.94 4.84 20.09; N 1.86 3.23 20.09; Zr 0.00 3.22 21.02; Zr 2.80 1.61 21.02; Zr 2.80 4.84 21.02; N 0.92 4.85 22.48; N 0.93 1.60 22.48; N 3.73 3.23 22.48; Zr -0.94 4.85 23.83; Zr 1.86 3.22 23.84; Zr 4.66 1.60 23.84; N 2.79 1.60 25.11; N 2.80 4.84 25.11; N -0.01 3.23 25.11; Zr 0.93 1.60 26.39; Zr 3.73 3.22 26.39; Zr 0.92 4.85 26.39"}}, "notes_on_the_results": {"doubts": ["In this stack, the bottom electrode's plane 2, counted from the film, rearranged, with atoms 0.8 Å (rms) from its crystal's sites.", "In this stack, in r²SCAN+rVV10 a band edge at a face is within 0.3 eV of the Fermi level or past it, so carriers may spill into the film and screen it more than they would with the true gap."]}, "run_times": ["r²SCAN+rVV10 relaxation of the film's bulk crystal in VASP (12 atoms): 1,563 s on 32 vCPUs (AMD EPYC).", "r²SCAN+rVV10, PBEsol, LDA, RPBE, TASK band edges of the film's bulk crystal in VASP (12 atoms): 233 s on 32 vCPUs (AMD EPYC).", "HSE06 band edges of the film's bulk crystal in VASP (12 atoms): 1,247 s on 32 vCPUs (AMD EPYC).", "r²SCAN+rVV10 Berry phases and PBEsol optical permittivity of the film's bulk crystal in VASP (12 atoms): 594 s on 32 vCPUs (AMD EPYC).", "r²SCAN+rVV10 relaxation of an electrode's bulk crystal in VASP (8 atoms): 993 s on 16 vCPUs (AMD EPYC).", "search for an interface's structure with the learned potential PET-MAD, 2 runs (57 atoms): 205 to 287 s each on 32 vCPUs (Intel Xeon).", "first relaxation of a capacitor with the learned potential PET-MAD, 5 runs (69 to 81 atoms): 20 to 23 s each on 8 vCPUs (AMD EPYC).", "r²SCAN+rVV10 relaxation of a capacitor in VASP, with steps from PET-MAD, 5 runs (69 to 81 atoms): 1,361 to 3,451 s each on 32 vCPUs (AMD EPYC).", "r²SCAN+rVV10 single point of a capacitor in VASP, with Bader charges by critic2 (81 atoms): 693 s on 32 vCPUs (AMD EPYC).", "PBEsol, LDA, RPBE single points of a capacitor in VASP (81 atoms): 1,023 s on 32 vCPUs (AMD EPYC).", "PBEsol single point of a capacitor in VASP (81 atoms): 592 s on 32 vCPUs (AMD EPYC).", "r²SCAN+rVV10 single point of a capacitor with spin in VASP (81 atoms): 2,276 s on 32 vCPUs (AMD EPYC).", "r²SCAN+rVV10 band edges and Berry phase of a crystal that repeats the film's middle in VASP (12 atoms): 78 s on 32 vCPUs (AMD EPYC)."]}